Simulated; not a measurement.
{"formula": "NaTiO2", "space_group": "C2/m", "property": "magnetic ground state among collinear orders", "method": {"name": "r²SCAN+U (U = 1.4 eV on Ti)", "program": "dft", "known_error": "On oxides and halides with a U in our tests, it told rightly whether a magnet has a net moment or is an antiferromagnet in 158 of 184, missed measured ordered moments by 0.3 μB on average, and gave an order to 10 of 11 that really have none. Its competing phases and elements may have used one too. Put on one zero, their energies agreed within 0.13 meV per atom in nine of ten, but about one magnetic run in fifty ended in another state."}, "notes": ["The moments are spins alone, and a site's is that within a sphere whose radius is about 0.4 of its atom's shortest bond.", "A U can give moments to a compound with one d electron that really has none, as it does the metal SrVO₃, and VO₂, whose ions really pair.", "With a U, an order of the d orbitals can distort a crystal far more than it really does."], "caution": "Some of these results are doubtful; see the notes after them.", "values": {"magnetic_order": "antiferromagnetic", "kind_of_order_is_decided_in_this_method": true, "net_moment_μB_per_formula_unit": 0.0, "site_moments_μB": {"Ti": [0.69, -0.69]}, "list_of_orders": [{"order": "spins opposed in 2/3 of the Ti–Ti pairs at 3.09 Å, 2/3 at 5.36 Å and 1/3 at 5.61 Å", "energy_meV_per_magnetic_atom": -9.3}, {"order": "the ground state's order (spins opposed in 2/3 of the Ti–Ti pairs at 3.09 Å, 2/3 at 5.36 Å and half at 5.61 Å)", "energy_meV_per_magnetic_atom": -9.3}, {"order": "spins opposed in 2/3 of the Ti–Ti pairs at 3.09 Å, 2/3 at 5.36 Å and 2/3 at 5.61 Å", "energy_meV_per_magnetic_atom": -9.3}, {"order": "spins opposed in 1/3 of the Ti–Ti pairs at 3.09 Å, 2/3 at 5.36 Å and 1/6 at 5.61 Å", "energy_meV_per_magnetic_atom": -4.2}, {"order": "parallel spins", "energy_meV_per_magnetic_atom": 0}]}, "structure": {"cell": {"a": 5.327, "b": 3.124, "c": 5.58, "beta": 107.94}, "sites": [["Na", "2a", 0, 0, 0], ["Ti", "2d", 0, 0.5, 0.5], ["O", "4i", 0.2399, 0, 0.7001]], "relaxed_in": "r²SCAN+U (U = 1.4 eV on Ti)", "starting_structure": "a calculated one from the Materials Project"}, "ground_state": {"method": "r²SCAN+U", "program": "dft", "energy_above_hull_meV_per_atom": 0}, "notes_on_the_results": {"notes": ["By their coarse meshes of k-points, the list's energies can be several meV off.", "The crystal's structure is within 0.1 Å of space group R-3m.", "The crystal's relaxation began in space group R-3m with 4 atoms in the primitive cell, and didn't keep that symmetry.", "Spins are opposed in all of the Ti–Ti pairs at 3.09 Å and in none at 3.12 Å.", "This is the lowest state found from nine collinear starts. The list's distances and energies, per Ti, are from rougher runs with fewer k-points, on the structure relaxed from parallel spins. With the two compared states relaxed and with the full k-points, this state lies 17.5 meV per Ti below parallel spins. The list leaves out further states, from −3.0 up.", "The electrons with a U may settle in several states, and this is the lowest that a search found in this cell. The orbitals with a U have less symmetry than the starting structure, and the atoms were free to follow. A run that starts from free atoms' orbitals, with high parallel spins, ends instead in a metal. Before DFT's relaxation, which may have begun from a structure that a learned potential had relaxed, that lies 16 meV per atom above the lowest state that a search of the orbitals finds."]}}